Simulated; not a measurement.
{"formula": "ZrTi2Ni3PdAs4", "space_group": "Pm", "property": "relaxed structure and formation energy", "method": {"name": "r²SCAN", "program": "dft", "known_error": "On compounds other than oxides and halides in our tests, it missed measured formation enthalpies by 0.06 eV per atom and volumes by 1.6% on average. Its competing phases and elements may have used any of our builds. Put on one zero, their energies agreed within 0.13 meV per atom in nine of ten, but about one magnetic run in fifty ended in another state."}, "notes": ["A learned potential took the relaxation's first steps, and DFT finished it. No distortion of lower symmetry was looked for, except any that an order of spins or orbitals brings, so the crystal may be unstable against one.", "The hull is built from a list of measured and predicted phases of these elements, in the same method. Most of those were relaxed by a learned potential and then loosely by DFT, which in a few left the potential's cell as it was.", "In our tests the cohesive energies of 22 transition metals missed by 0.4 eV per atom on average, and a compound carries its elements' errors in proportion.", "The states at the Fermi level are averaged over about 0.1 eV.", "A label such as Ti1 counts that element's sites, in the structure's order.", "The formation energy is relative to ω-Zr (lower in r²SCAN than its usual form), ω-Ti (lower in r²SCAN than its usual form), ferromagnetic fcc Ni, fcc Pd (ferromagnetic in r²SCAN, unlike the real metal; the moments lower that metal by about 10 meV per Pd atom) and black As (not its usual form).", "Our list of phases has no other structure of this formula, so none was compared."], "values": {"formation_energy_eV_per_atom": -0.781, "energy_above_hull_meV_per_atom": 35, "cohesive_energy_eV_per_atom": 4.83, "band_gap_eV": 0.0, "states_at_fermi_level_per_eV_per_atom": 0.16, "unenhanced_sommerfeld_coefficient_mJ_per_K2_per_mol_of_atoms": 0.38, "density_g_per_cm3": 7.43, "volume_Å3_per_atom": 15.63, "magnetic_order": "none", "dimensions_of_bonding": 3, "is_polar": true, "nearest_neighbours_Å": {"Ni–As": 2.33, "Pd–As": 2.43, "Ti–As": 2.49, "Zr–As": 2.71}, "neighbours": {"Zr": "5 As (2 at 2.71, 1 at 2.72 and 2 at 2.80 Å), 5 Ni (1 at 2.75, 2 at 2.82 and 2 at 2.86 Å), 1 Pd at 3.15 Å and 4 Ti (1 at 3.25, 2 at 3.35 and 1 at 3.38 Å) [1 more As at 3.55 Å]", "Ti1": "5 As (1 at 2.49, 2 at 2.59 and 2 at 2.63 Å), 5 Ni (2 at 2.86, 2 at 3.06 and 1 at 3.12 Å), 1 Pd at 2.93 Å and 2 Zr at 3.25 and 3.38 Å", "Ti2": "5 As (2 at 2.62, 2 at 2.75 and 1 at 2.84 Å), 4 Ni (1 at 2.67, 2 at 2.78 and 1 at 3.00 Å), 2 Pd at 2.94 Å and 2 Zr at 3.35 Å [1 more As at 3.52 Å]", "Ni1": "4 As (1 at 2.33, 2 at 2.37 and 1 at 2.44 Å), 2 Ni at 2.57 Å, 1 Zr at 2.75 Å and 3 Ti (2 at 2.78 and 1 at 3.12 Å) [NiAs₄ tetrahedron, angles 102 to 116°]", "Ni2": "4 As (2 at 2.42, 1 at 2.50 and 1 at 2.52 Å), 2 Pd at 2.83 Å, 3 Ti (2 at 2.86 and 1 at 3.00 Å) and 2 Zr at 2.86 Å", "Ni3": "4 As (2 at 2.36, 1 at 2.41 and 1 at 2.46 Å), 2 Ni at 2.57 Å, 3 Ti (1 at 2.67 and 2 at 3.06 Å) and 2 Zr at 2.82 Å [NiAs₄ tetrahedron, angles 105 to 116°]", "Pd": "4 As (1 at 2.43, 2 at 2.49 and 1 at 2.50 Å), 2 Ni at 2.83 Å, 3 Ti (1 at 2.93 and 2 at 2.94 Å) and 1 Zr at 3.15 Å [PdAs₄ tetrahedron, angles 97 to 121°]", "As1": "3 Ni (1 at 2.33 and 2 at 2.42 Å), 1 Pd at 2.50 Å, 2 Ti at 2.62 Å and 1 Zr at 2.72 Å", "As2": "3 Ni (2 at 2.36 and 1 at 2.44 Å), 1 Pd at 2.43 Å and 3 Ti (1 at 2.49 and 2 at 2.75 Å)", "As3": "4 Ni (2 at 2.37, 1 at 2.46 and 1 at 2.50 Å), 2 Ti at 2.59 Å and 2 Zr at 2.80 Å", "As4": "2 Ni at 2.41 and 2.52 Å, 2 Pd at 2.49 Å, 3 Ti (2 at 2.63 and 1 at 2.84 Å) and 2 Zr at 2.71 Å"}, "shortest_distances_of_other_pairs_Å": {"Zr–Zr": 3.73, "Ti–Ti": 3.73, "Pd–Pd": 3.73}, "lowest_mixture_of_other_formulas": [{"formula": "Ti3Ni4As4", "space_group": "Pm", "share_of_atoms": 0.667, "formation_energy_eV_per_atom": -0.76, "structure_is_from": "OQMD"}, {"formula": "Zr3Pd4As4", "space_group": "Pm", "share_of_atoms": 0.242, "formation_energy_eV_per_atom": -0.934, "structure_is_from": "OQMD"}, {"formula": "Zr2Ni3As3", "space_group": "Pnma", "share_of_atoms": 0.073, "formation_energy_eV_per_atom": -0.861, "structure_is_from": "OQMD"}, {"formula": "Zr2NiAs2", "space_group": "P6_3/mmc", "share_of_atoms": 0.014, "formation_energy_eV_per_atom": -1.142, "structure_is_from": "the Materials Project"}, {"formula": "ZrPd3", "space_group": "P6_3/mmc", "share_of_atoms": 0.004, "formation_energy_eV_per_atom": -0.847, "structure_is_from": "the Materials Project"}], "energy_above_that_mixture_meV_per_atom": 35}, "structure": {"cell": {"a": 6.363, "b": 3.734, "c": 7.238, "beta": 90.73}, "sites": [["Zr", "1a", 0, 0, 0], ["Ti", "1a", 0.4912, 0, 0.1287], ["Ti", "1b", 0.9324, 0.5, 0.6192], ["Ni", "1a", 0.0906, 0, 0.373], ["Ni", "1b", 0.3081, 0.5, 0.8742], ["Ni", "1b", 0.845, 0.5, 0.257], ["Pd", "1a", 0.6024, 0, 0.7365], ["As", "1a", 0.2143, 0, 0.6773], ["As", "1a", 0.7108, 0, 0.4158], ["As", "1b", 0.2271, 0.5, 0.2113], ["As", "1b", 0.6961, 0.5, 0.9489]], "relaxed_in": "r²SCAN", "before_relaxation": {"source": "a calculated one from the Open Quantum Materials Database", "space_group": "Pm", "cell": {"a": 6.359, "b": 3.753, "c": 7.306, "beta": 90.48}, "sites": [["Zr", "1a", 0, 0, 0], ["Ti", "1a", 0.4898, 0, 0.1311], ["Ti", "1b", 0.9303, 0.5, 0.6224], ["Ni", "1a", 0.0864, 0, 0.3743], ["Ni", "1b", 0.3087, 0.5, 0.8743], ["Ni", "1b", 0.8363, 0.5, 0.2597], ["Pd", "1a", 0.6009, 0, 0.7408], ["As", "1a", 0.2131, 0, 0.6765], ["As", "1a", 0.7027, 0, 0.4205], ["As", "1b", 0.2245, 0.5, 0.2128], ["As", "1b", 0.6954, 0.5, 0.9515]]}}, "notes_on_the_results": {"notes": ["Through its 5 As, Zr shares edges with 2 Zr, 4 Ti, 5 Ni and 1 Pd, and corners with 4 Ti, 5 Ni and 3 Pd. Through its 5 As, Ti1 shares edges with 2 Zr, 2 Ti, 5 Ni and 1 Pd, and corners with 4 Zr, 4 Ti (Ti–As–Ti 133 to 136°), 5 Ni and 3 Pd. Through its 5 As, Ti2 shares edges with 2 Zr, 2 Ti, 4 Ni and 2 Pd, and corners with 4 Ti (Ti–As–Ti 133 to 136°), 6 Ni and 2 Pd. Through its 4 As, Ni1 shares edges with 1 Zr, 3 Ti and 2 Ni, and corners with 3 Zr, 3 Ti, 6 Ni (Ni–As–Ni 104 to 129°) and 2 Pd. Through its 4 As, Ni2 shares edges with 2 Zr, 3 Ti and 2 Pd, and corners with 2 Zr, 3 Ti and 8 Ni (Ni–As–Ni 101 to 129°). Through its 4 As, Ni3 shares edges with 2 Zr, 3 Ti and 2 Ni, and corners with 5 Ti, 4 Ni (Ni–As–Ni 105 to 125°) and 4 Pd. Through its 4 As, Pd shares edges with 1 Zr, 3 Ti and 2 Ni, and corners with 3 Zr, 5 Ti, 6 Ni and 2 Pd (Pd–As–Pd 97°).", "No lower state came from starting with parallel spins.", "It has no gap, as the valence and conduction bands overlap, by at least 0.28 eV."]}, "run_times": {"relaxation_and_ground_state": ["The learned potential PET-OMat, first guess at the structure, which DFT may not use (11 atoms): 14 s on 4 vCPUs (AMD EPYC).", "r²SCAN single point, 2 runs (11 atoms): 23 s (192 k-points, light settings) and 29 s (48 k-points, spin-polarised) on 4 vCPUs (AMD EPYC).", "r²SCAN single point, 3 runs (11 atoms): from 17 s (192 k-points, spin-polarised, light settings) to 20 s (512 k-points) on 16 vCPUs (AMD EPYC), summing to 54 s.", "r²SCAN relaxation (11 atoms, 216 k-points, 5 steps): 20 s on 16 vCPUs (AMD EPYC).", "r²SCAN single point with band energies, 2 runs (11 atoms, 252 k-points): 27 s (bands at 358 k-points) and 59 s (bands at 1,166 k-points) on 16 vCPUs (AMD EPYC).", "r²SCAN single point with band energies (11 atoms, 252 k-points, bands at 25 k-points): 37 s on 4 vCPUs (AMD EPYC).", "Together these used 50 vCPU-minutes."]}}